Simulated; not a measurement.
{"formula": "MnAu4Zn7", "space_group": "P-1", "property": "magnetic ground state among collinear orders", "method": {"name": "r²SCAN", "program": "dft", "known_error": "On metals of V to Ni other than oxides and halides in our tests, it told rightly whether a magnet has a net moment or is an antiferromagnet in 82 of 96, made strong magnets' net moments 14% too large on average, and gave moments to 13 of 22 that have no magnetic order. Its competing phases and elements may have used any of our builds. Put on one zero, their energies agreed within 0.13 meV per atom in nine of ten, but about one magnetic run in fifty ended in another state."}, "notes": ["The moments are spins alone, and a site's is that within a sphere whose radius is about 0.4 of its atom's shortest bond.", "A label such as Au2 counts that element's sites, in the structure's order.", "The values with spin–orbit coupling rest on a further run, with no atom moved and the spins started along c. All the others leave it out.", "Plain r²SCAN's moments in the antiferromagnetic metals that we tested were about right where the measured ones are large, but 1 to 2 μB too high where those are about 2 μB or less. Plain r²SCAN also gives moments, small or large, to many metals that have no magnetic order."], "caution": "Some of these results are doubtful; see the notes after them.", "structure": {"cell": {"a": 5.015, "b": 5.45, "c": 6.912, "alpha": 85.43, "beta": 77.37, "gamma": 86.63}, "sites": [["Mn", "1a", 0, 0, 0], ["Au", "2i", 0.2213, 0.5293, 0.3135], ["Au", "2i", 0.2863, 0.7827, 0.6708], ["Zn", "1c", 0, 0.5, 0], ["Zn", "2i", 0.2136, 0.0215, 0.33], ["Zn", "2i", 0.2897, 0.2755, 0.6633], ["Zn", "2i", 0.4855, 0.2384, 0.0032]], "relaxed_in": "r²SCAN", "starting_structure": "a calculated one from the Alexandria database"}, "values": {"magnetic_order": "antiferromagnetic", "kind_of_order_is_decided_in_this_method": true, "net_moment_μB_per_formula_unit": 0.0, "site_moments_μB": {"Mn": [3.88, -3.88], "Au2": [0.03, -0.03]}, "with_spin_orbit": {"sizes_of_spin_moments_μB": {"Mn": 3.88}}, "without_it_on_the_same_k_points": {"sizes_of_spin_moments_μB": {"Mn": 3.88}}, "list_of_orders": [{"order": "the ground state's order (spins opposed in all of the Mn–Mn pairs at 4.95 Å, all at 5.50 Å and none at 6.93 Å)", "energy_meV_per_magnetic_atom": -34}, {"order": "spins opposed in none of the Mn–Mn pairs at 4.95 Å, all at 5.50 Å and all at 6.93 Å", "energy_meV_per_magnetic_atom": -18.6}, {"order": "spins opposed in all of the Mn–Mn pairs at 4.95 Å, all at 5.50 Å and all at 6.93 Å", "energy_meV_per_magnetic_atom": -15.6}, {"order": "spins opposed in none of the Mn–Mn pairs at 4.95 Å, all at 5.50 Å and none at 6.93 Å", "energy_meV_per_magnetic_atom": -14.0}, {"order": "parallel spins", "energy_meV_per_magnetic_atom": 0}]}, "ground_state": {"method": "r²SCAN", "program": "dft", "energy_above_hull_meV_per_atom": 41}, "notes_on_the_results": {"notes": ["By their coarse meshes of k-points, the list's energies can be several meV off.", "Spins are opposed in all of the Mn–Mn pairs at 5.02 Å and in all at 5.45 Å. The spins form alternating (110) layers, 3.7 Å apart.", "This is the lowest state found from eight collinear starts. The list's distances and energies, per Mn, are from rougher runs with fewer k-points, on the structure relaxed from parallel spins. With the two compared states relaxed and with the full k-points, this state lies 44 meV per Mn below parallel spins. The list leaves out further states, from −14.0 up."]}}